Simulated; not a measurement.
{"material": "monolayer MoS₂ on AuIn₂(111)", "family": "contacts to monolayer semiconductors", "design": {"channel": "MoS2", "contact": "AuIn2", "face": null}, "system": "monolayer MoS₂ on AuIn₂(111)", "channel": "MoS₂", "contact": "AuIn₂", "contact_structure": "fluorite", "contact_face": "(111)", "method": "One unstrained sheet on a slab of the contact, relaxed in r²SCAN+rVV10 by our DFT code, with 0.1 eV of Gaussian smearing, from a structure that the learned potential PET-MAD had chosen and relaxed. The free sheet's HSE06 band edges, with spin–orbit shifts from r²SCAN in VASP, are placed by the electrostatic potential at the sheet's innermost atoms. The values are the cells' weighted mean.", "check_against_measurements": {"summary": "Against published spectra of 18 monolayers on clean conductors (such as those of Bruix et al.), hole barriers were 0.20 eV off (root mean square, and 0.64 at worst), and the change from one channel to another 0.13 eV off, while three monolayer transistors' electron barriers (Xing et al. and Liu et al.) were 0.16 to 0.63 eV under the calculated ones. The change from one contact to another is much less sure: in those spectra it was 0.23 eV off, no better than predicting no change (0.20), and in devices, mostly of thicker flakes that were calculated as one sheet, it was 0.34 eV off against 0.42, a gain that rests on one laboratory's series, with only 5 of 14 large calculated changes measured at half their size or more. One more measured contact gave no result, as its relaxation didn't settle. A later comparison, with one spectrum each of MoSSe, WSSe, PtTe₂, phosphorene, arsenene and PbI₂ (such as that of Sakano et al.), was worse: their hole barriers were 0.38 eV off (0.73 for phosphorene), and a change of channel 0.41 eV, against 0.73 for predicting none. Beyond those, only the dichalcogenides of Mo and W, PtSe₂, InSe and GaSe were compared. The other properties, the metallic compounds and most of the other contacts weren't.", "properties": {"electron barrier": {"bar": "missed, with an error of 0.23 eV in a change of contact in spectra, against 0.20 for predicting no change, though it met the bar in devices and, over all the spectra, for a change of channel", "least_change_taken_as_resolved": "0.45 eV"}, "hole barrier": {"bar": "missed, with an error of 0.23 eV in a change of contact in spectra, against 0.20 for predicting no change, though it met the bar in devices and, over all the spectra, for a change of channel", "least_change_taken_as_resolved": "0.45 eV"}}, "failed": {"a barrier's change between two contacts, against spectra": "an error in a change of 0.23 eV, against a bar of 0.40 and 0.20 for predicting no change, though it beat that against devices"}}, "limits": "This is an ideal, clean and static contact to an undoped sheet, unlike a metal that is evaporated straight onto one. The free sheet's edges are moved rigidly, which leaves out the contact's screening of the gap and the mixing of their states. Barriers read from transistors can be far lower. Only pure Fe, Co and Ni have spin, and no charge density wave is looked for, though a contact's free top layer can relax into one. The sheet can shift one thin slab's work function by up to about 0.3 eV.", "definitions": "The electron barrier is the sheet's conduction edge less the Fermi level, and the hole barrier the Fermi level less its valence edge. The spacing is between the two facing planes of atoms. The work of separation parts the two without letting either relax.", "free_sheet": {"structure": "2H", "lattice_A": [3.172, 3.172], "ionisation_energy_eV": 6.305, "electron_affinity_eV": 4.228}, "values": {"electron_barrier_eV": 0.412, "hole_barrier_eV": 1.666, "work_function_of_slab_underside_eV": 4.211, "vacuum_level_change_on_adding_sheet_eV": 0.446, "rigid_work_of_separation_J_per_m2": 0.475, "spacing_between_outer_planes_A": 2.734}, "cells": [{"contact_thickness": "9 planes", "contact_strains": [-0.0015, -0.0015], "area_A2": 165.59, "weight": 0.5, "values": {"electron_barrier_eV": 0.424, "hole_barrier_eV": 1.654, "work_function_of_slab_underside_eV": 4.214, "vacuum_level_change_on_adding_sheet_eV": 0.455, "rigid_work_of_separation_J_per_m2": 0.467, "spacing_between_outer_planes_A": 2.746}, "largest_force_eV_per_A": 0.012, "structure_from_learned_potential": {"cell_A": [[-1.586, -13.736, 0.0], [11.103, -8.242, 0.0], [0.0, 0.0, 29.419]], "symbols": ["Mo", "S", "S", "Mo", "S", "S", "Mo", "S", "S", "Mo", "S", "S", "Mo", "S", "S", "Mo", "S", "S", "Mo", "S", "S", "Mo", "S", "S", "Mo", "S", "S", "Mo", "S", "S", "Mo", "S", "S", "Mo", "S", "S", "Mo", "S", "S", "Mo", "S", "S", "Mo", "S", "S", "Mo", "S", "S", "Mo", "S", "S", "Mo", "S", "S", "Mo", "S", "S", "In", "In", "In", "In", "In", "In", "In", "In", "In", "Au", "Au", "Au", "Au", "Au", "Au", "Au", "Au", "Au", "In", "In", "In", "In", "In", "In", "In", "In", "In", "In", "In", "In", "In", "In", "In", "In", "In", "In", "Au", "Au", "Au", "Au", "Au", "Au", "Au", "Au", "Au", "In", "In", "In", "In", "In", "In", "In", "In", "In", "In", "In", "In", "In", "In", "In", "In", "In", "In", "Au", "Au", "Au", "Au", "Au", "Au", "Au", "Au", "Au", "In", "In", "In", "In", "In", "In", "In", "In", "In"], "positions_A": [[2.177, -28.554, 20.838], [2.18, -26.727, 22.402], [2.165, -26.722, 19.282], [0.582, -25.812, 20.852], [0.587, -23.974, 22.409], [0.586, -23.984, 19.291], [-0.996, -23.055, 20.844], [-1.006, -21.23, 22.412], [-1.002, -21.225, 19.279], [6.928, -31.299, 20.846], [6.934, -29.472, 22.413], [6.931, -29.472, 19.292], [5.349, -28.553, 20.852], [5.341, -26.714, 22.403], [5.349, -26.728, 19.281], [3.759, -25.809, 20.831], [3.751, -23.983, 22.402], [3.764, -23.974, 19.281], [2.17, -23.068, 20.839], [2.173, -21.233, 22.402], [2.16, -21.222, 19.305], [0.572, -20.309, 20.852], [0.584, -18.482, 22.419], [0.588, -18.482, 19.298], [-0.99, -17.559, 20.851], [-0.997, -15.731, 22.411], [-0.995, -15.734, 19.279], [8.518, -28.565, 20.844], [8.512, -26.722, 22.402], [8.528, -26.721, 19.306], [6.924, -25.804, 20.839], [6.93, -23.98, 22.408], [6.925, -23.972, 19.289], [5.342, -23.058, 20.849], [5.342, -21.226, 22.41], [5.348, -21.227, 19.288], [3.764, -20.311, 20.842], [3.762, -18.488, 22.411], [3.758, -18.489, 19.281], [2.174, -17.581, 20.853], [2.174, -15.731, 22.402], [2.17, -15.749, 19.304], [0.579, -14.816, 20.841], [0.581, -12.992, 22.41], [0.586, -12.985, 19.287], [-0.998, -12.076, 20.843], [-1.0, -10.241, 22.405], [-0.996, -10.226, 19.296], [8.52, -23.068, 20.845], [8.516, -21.23, 22.406], [8.524, -21.242, 19.293], [6.928, -20.314, 20.844], [6.928, -18.481, 22.406], [6.921, -18.482, 19.289], [5.339, -17.569, 20.842], [5.339, -15.735, 22.407], [5.354, -15.728, 19.292], [6.334, -14.653, 16.536], [2.656, -11.909, 16.531], [-1.053, -9.178, 16.53], [6.861, -10.083, 16.535], [3.196, -7.333, 16.5], [-0.556, -4.586, 16.494], [7.41, -5.482, 16.548], [3.703, -2.716, 16.513], [-0.015, 0.004, 16.544], [9.527, -10.374, 15.574], [5.832, -7.631, 15.569], [2.115, -4.882, 15.625], [8.459, -19.535, 15.543], [4.753, -16.797, 15.562], [1.051, -14.029, 15.569], [8.984, -14.967, 15.582], [5.292, -12.212, 15.546], [1.586, -9.453, 15.577], [7.931, -12.515, 14.624], [4.23, -9.768, 14.624], [0.529, -7.021, 14.624], [8.46, -7.937, 14.624], [4.758, -5.189, 14.624], [1.057, -2.442, 14.624], [7.402, -17.094, 14.624], [3.701, -14.347, 14.624], [0.0, -11.6, 14.624], [4.758, -16.789, 12.708], [1.057, -14.042, 12.708], [8.46, -19.536, 12.708], [5.287, -12.21, 12.708], [1.586, -9.463, 12.708], [8.988, -14.958, 12.708], [5.816, -7.631, 12.708], [2.115, -4.884, 12.708], [9.517, -10.379, 12.708], [7.931, -12.515, 11.749], [4.23, -9.768, 11.749], [0.529, -7.021, 11.749], [8.46, -7.937, 11.749], [4.758, -5.189, 11.749], [1.057, -2.442, 11.749], [7.402, -17.094, 11.749], [3.701, -14.347, 11.749], [0.0, -11.6, 11.749], [6.345, -14.652, 10.746], [2.644, -11.905, 10.746], [-1.057, -9.158, 10.746], [6.873, -10.073, 10.746], [3.172, -7.326, 10.746], [-0.529, -4.579, 10.746], [7.402, -5.495, 10.746], [3.701, -2.747, 10.746], [0.0, 0.0, 10.746], [4.758, -5.189, 8.867], [1.057, -2.442, 8.867], [8.46, -7.937, 8.867], [3.701, -14.347, 8.867], [0.0, -11.6, 8.867], [7.402, -17.094, 8.867], [4.23, -9.768, 8.867], [0.529, -7.021, 8.867], [7.931, -12.515, 8.867], [6.345, -14.652, 7.848], [2.644, -11.905, 7.848], [-1.057, -9.158, 7.848], [6.873, -10.073, 7.848], [3.172, -7.326, 7.848], [-0.529, -4.579, 7.848], [7.402, -5.495, 7.848], [3.701, -2.747, 7.848], [0.0, 0.0, 7.848], [4.758, -16.789, 7.0], [1.057, -14.042, 7.0], [8.46, -19.536, 7.0], [5.287, -12.21, 7.0], [1.586, -9.463, 7.0], [8.988, -14.958, 7.0], [5.816, -7.631, 7.0], [2.115, -4.884, 7.0], [9.517, -10.379, 7.0]]}, "structure_after_dft": {"cell_A": [[-1.586, -13.736, 0.0], [11.103, -8.242, 0.0], [0.0, 0.0, 29.419]], "symbols": ["Mo", "S", "S", "Mo", "S", "S", "Mo", "S", "S", "Mo", "S", "S", "Mo", "S", "S", "Mo", "S", "S", "Mo", "S", "S", "Mo", "S", "S", "Mo", "S", "S", "Mo", "S", "S", "Mo", "S", "S", "Mo", "S", "S", "Mo", "S", "S", "Mo", "S", "S", "Mo", "S", "S", "Mo", "S", "S", "Mo", "S", "S", "Mo", "S", "S", "Mo", "S", "S", "In", "In", "In", "In", "In", "In", "In", "In", "In", "Au", "Au", "Au", "Au", "Au", "Au", "Au", "Au", "Au", "In", "In", "In", "In", "In", "In", "In", "In", "In", "In", "In", "In", "In", "In", "In", "In", "In", "In", "Au", "Au", "Au", "Au", "Au", "Au", "Au", "Au", "Au", "In", "In", "In", "In", "In", "In", "In", "In", "In", "In", "In", "In", "In", "In", "In", "In", "In", "In", "Au", "Au", "Au", "Au", "Au", "Au", "Au", "Au", "Au", "In", "In", "In", "In", "In", "In", "In", "In", "In"], "positions_A": [[2.179, -28.554, 20.814], [2.178, -26.721, 22.367], [2.165, -26.72, 19.242], [0.583, -25.806, 20.821], [0.587, -23.976, 22.378], [0.588, -23.983, 19.25], [-0.994, -23.062, 20.814], [-1.002, -21.23, 22.369], [-1.0, -21.228, 19.24], [6.93, -31.296, 20.82], [6.934, -29.469, 22.378], [6.93, -29.473, 19.248], [5.35, -28.557, 20.82], [5.341, -26.718, 22.366], [5.348, -26.728, 19.239], [3.759, -25.807, 20.802], [3.76, -23.981, 22.366], [3.765, -23.971, 19.242], [2.168, -23.065, 20.816], [2.173, -21.228, 22.369], [2.164, -21.226, 19.266], [0.583, -20.302, 20.819], [0.588, -18.48, 22.384], [0.588, -18.48, 19.252], [-0.988, -17.566, 20.819], [-0.997, -15.728, 22.368], [-0.999, -15.731, 19.239], [8.513, -28.558, 20.813], [8.518, -26.721, 22.368], [8.525, -26.719, 19.268], [6.929, -25.8, 20.815], [6.93, -23.975, 22.377], [6.924, -23.971, 19.25], [5.349, -23.055, 20.82], [5.344, -21.224, 22.375], [5.35, -21.226, 19.245], [3.763, -20.314, 20.811], [3.764, -18.483, 22.368], [3.76, -18.483, 19.238], [2.168, -17.574, 20.819], [2.174, -15.733, 22.367], [2.174, -15.743, 19.262], [0.588, -14.814, 20.809], [0.585, -12.99, 22.375], [0.586, -12.982, 19.244], [-0.996, -12.072, 20.818], [-0.998, -10.236, 22.372], [-0.998, -10.231, 19.258], [8.512, -23.062, 20.815], [8.52, -21.23, 22.373], [8.523, -21.234, 19.254], [6.93, -20.315, 20.818], [6.927, -18.481, 22.371], [6.926, -18.482, 19.251], [5.346, -17.56, 20.811], [5.346, -15.733, 22.374], [5.354, -15.726, 19.25], [6.336, -14.638, 16.52], [2.66, -11.912, 16.52], [-1.05, -9.163, 16.509], [6.858, -10.086, 16.523], [3.181, -7.334, 16.466], [-0.542, -4.581, 16.46], [7.399, -5.486, 16.536], [3.708, -2.732, 16.472], [0.001, -0.005, 16.527], [9.517, -10.373, 15.562], [5.825, -7.634, 15.56], [2.116, -4.883, 15.593], [8.457, -19.537, 15.552], [4.762, -16.792, 15.554], [1.056, -14.034, 15.557], [8.981, -14.963, 15.568], [5.288, -12.21, 15.537], [1.585, -9.465, 15.562], [7.931, -12.515, 14.651], [4.23, -9.768, 14.651], [0.529, -7.021, 14.651], [8.46, -7.937, 14.651], [4.758, -5.189, 14.651], [1.057, -2.442, 14.651], [7.402, -17.094, 14.651], [3.701, -14.347, 14.651], [0.0, -11.6, 14.651], [4.758, -16.789, 12.725], [1.057, -14.042, 12.725], [8.46, -19.536, 12.725], [5.287, -12.21, 12.725], [1.586, -9.463, 12.725], [8.988, -14.958, 12.725], [5.816, -7.631, 12.725], [2.115, -4.884, 12.725], [9.517, -10.379, 12.725], [7.931, -12.515, 11.78], [4.23, -9.768, 11.78], [0.529, -7.021, 11.78], [8.46, -7.937, 11.78], [4.758, -5.189, 11.78], [1.057, -2.442, 11.78], [7.402, -17.094, 11.78], [3.701, -14.347, 11.78], [0.0, -11.6, 11.78], [6.345, -14.652, 10.789], [2.644, -11.905, 10.789], [-1.057, -9.158, 10.789], [6.873, -10.073, 10.789], [3.172, -7.326, 10.789], [-0.529, -4.579, 10.789], [7.402, -5.495, 10.789], [3.701, -2.747, 10.789], [0.0, 0.0, 10.789], [4.758, -5.189, 8.912], [1.057, -2.442, 8.912], [8.46, -7.937, 8.912], [3.701, -14.347, 8.912], [0.0, -11.6, 8.912], [7.402, -17.094, 8.912], [4.23, -9.768, 8.912], [0.529, -7.021, 8.912], [7.931, -12.515, 8.912], [6.345, -14.652, 7.956], [2.644, -11.905, 7.956], [-1.057, -9.158, 7.956], [6.873, -10.073, 7.956], [3.172, -7.326, 7.956], [-0.529, -4.579, 7.956], [7.402, -5.495, 7.956], [3.701, -2.747, 7.956], [0.0, 0.0, 7.956], [4.758, -16.789, 7.001], [1.057, -14.042, 7.001], [8.46, -19.536, 7.001], [5.287, -12.21, 7.001], [1.586, -9.463, 7.001], [8.988, -14.958, 7.001], [5.816, -7.631, 7.001], [2.115, -4.884, 7.001], [9.517, -10.379, 7.001]]}}, {"contact_thickness": "12 planes", "contact_strains": [-0.0015, -0.0015], "area_A2": 165.59, "weight": 0.5, "values": {"electron_barrier_eV": 0.4, "hole_barrier_eV": 1.678, "work_function_of_slab_underside_eV": 4.209, "vacuum_level_change_on_adding_sheet_eV": 0.438, "rigid_work_of_separation_J_per_m2": 0.484, "spacing_between_outer_planes_A": 2.722}, "largest_force_eV_per_A": 0.02, "structure_from_learned_potential": {"cell_A": [[-1.586, -13.736, 0.0], [11.103, -8.242, 0.0], [0.0, 0.0, 33.234]], "symbols": ["Mo", "S", "S", "Mo", "S", "S", "Mo", "S", "S", "Mo", "S", "S", "Mo", "S", "S", "Mo", "S", "S", "Mo", "S", "S", "Mo", "S", "S", "Mo", "S", "S", "Mo", "S", "S", "Mo", "S", "S", "Mo", "S", "S", "Mo", "S", "S", "Mo", "S", "S", "Mo", "S", "S", "Mo", "S", "S", "Mo", "S", "S", "Mo", "S", "S", "Mo", "S", "S", "In", "In", "In", "In", "In", "In", "In", "In", "In", "Au", "Au", "Au", "Au", "Au", "Au", "Au", "Au", "Au", "In", "In", "In", "In", "In", "In", "In", "In", "In", "In", "In", "In", "In", "In", "In", "In", "In", "In", "Au", "Au", "Au", "Au", "Au", "Au", "Au", "Au", "Au", "In", "In", "In", "In", "In", "In", "In", "In", "In", "In", "In", "In", "In", "In", "In", "In", "In", "In", "Au", "Au", "Au", "Au", "Au", "Au", "Au", "Au", "Au", "In", "In", "In", "In", "In", "In", "In", "In", "In", "In", "In", "In", "In", "In", "In", "In", "In", "In", "Au", "Au", "Au", "Au", "Au", "Au", "Au", "Au", "Au", "In", "In", "In", "In", "In", "In", "In", "In", "In"], "positions_A": [[1.655, -27.749, 24.656], [1.657, -25.914, 26.218], [1.645, -25.903, 23.12], [0.056, -24.991, 24.668], [0.069, -23.163, 26.234], [0.071, -23.165, 23.112], [-1.505, -22.24, 24.666], [-1.513, -20.413, 26.226], [-1.511, -20.416, 23.093], [6.409, -30.485, 24.655], [6.415, -28.662, 26.224], [6.409, -28.654, 23.105], [4.826, -27.74, 24.667], [4.827, -25.907, 26.226], [4.832, -25.911, 23.103], [3.248, -24.992, 24.657], [3.245, -23.17, 26.225], [3.242, -23.17, 23.094], [1.658, -22.263, 24.666], [1.658, -20.414, 26.215], [1.653, -20.429, 23.118], [0.062, -19.498, 24.656], [0.065, -17.674, 26.226], [0.07, -17.666, 23.103], [-1.513, -16.756, 24.659], [-1.516, -14.922, 26.221], [-1.51, -14.909, 23.108], [8.004, -27.75, 24.66], [8.0, -25.912, 26.22], [8.01, -25.922, 23.11], [6.411, -24.996, 24.658], [6.413, -23.163, 26.22], [6.404, -23.164, 23.105], [4.822, -22.25, 24.658], [4.824, -20.417, 26.222], [4.838, -20.41, 23.105], [3.248, -19.499, 24.653], [3.25, -17.673, 26.218], [3.237, -17.667, 23.097], [1.654, -16.758, 24.668], [1.657, -14.919, 26.225], [1.657, -14.93, 23.108], [0.073, -14.0, 24.659], [0.062, -12.175, 26.227], [0.068, -12.17, 23.095], [-1.516, -11.268, 24.658], [-1.52, -9.427, 26.217], [-1.504, -9.423, 23.121], [8.0, -22.245, 24.66], [8.004, -20.418, 26.226], [8.001, -20.419, 23.104], [6.419, -19.5, 24.666], [6.412, -17.661, 26.219], [6.417, -17.674, 23.097], [4.828, -16.755, 24.648], [4.821, -14.928, 26.219], [4.835, -14.917, 23.099], [6.331, -14.662, 20.354], [2.666, -11.918, 20.326], [-1.082, -9.168, 20.317], [6.882, -10.062, 20.369], [3.176, -7.298, 20.326], [-0.545, -4.574, 20.361], [7.393, -5.49, 20.361], [3.711, -2.747, 20.357], [0.004, -0.017, 20.364], [9.519, -10.376, 19.363], [5.813, -7.64, 19.387], [2.11, -4.873, 19.395], [8.453, -19.545, 19.399], [4.761, -16.791, 19.365], [1.055, -14.033, 19.394], [8.997, -14.954, 19.398], [5.302, -12.209, 19.391], [1.587, -9.461, 19.453], [7.931, -12.515, 18.457], [4.23, -9.768, 18.457], [0.529, -7.021, 18.457], [8.46, -7.937, 18.457], [4.758, -5.189, 18.457], [1.057, -2.442, 18.457], [7.402, -17.094, 18.457], [3.701, -14.347, 18.457], [0.0, -11.6, 18.457], [4.758, -16.789, 16.525], [1.057, -14.042, 16.525], [8.46, -19.536, 16.525], [5.287, -12.21, 16.525], [1.586, -9.463, 16.525], [8.988, -14.958, 16.525], [5.816, -7.631, 16.525], [2.115, -4.884, 16.525], [9.517, -10.379, 16.525], [7.931, -12.515, 15.59], [4.23, -9.768, 15.59], [0.529, -7.021, 15.59], [8.46, -7.937, 15.59], [4.758, -5.189, 15.59], [1.057, -2.442, 15.59], [7.402, -17.094, 15.59], [3.701, -14.347, 15.59], [0.0, -11.6, 15.59], [6.345, -14.652, 14.581], [2.644, -11.905, 14.581], [-1.057, -9.158, 14.581], [6.873, -10.073, 14.581], [3.172, -7.326, 14.581], [-0.529, -4.579, 14.581], [7.402, -5.495, 14.581], [3.701, -2.747, 14.581], [0.0, 0.0, 14.581], [4.758, -5.189, 12.729], [1.057, -2.442, 12.729], [8.46, -7.937, 12.729], [3.701, -14.347, 12.729], [0.0, -11.6, 12.729], [7.402, -17.094, 12.729], [4.23, -9.768, 12.729], [0.529, -7.021, 12.729], [7.931, -12.515, 12.729], [6.345, -14.652, 11.732], [2.644, -11.905, 11.732], [-1.057, -9.158, 11.732], [6.873, -10.073, 11.732], [3.172, -7.326, 11.732], [-0.529, -4.579, 11.732], [7.402, -5.495, 11.732], [3.701, -2.747, 11.732], [0.0, 0.0, 11.732], [4.758, -16.789, 10.755], [1.057, -14.042, 10.755], [8.46, -19.536, 10.755], [5.287, -12.21, 10.755], [1.586, -9.463, 10.755], [8.988, -14.958, 10.755], [5.816, -7.631, 10.755], [2.115, -4.884, 10.755], [9.517, -10.379, 10.755], [3.172, -7.326, 8.864], [-0.529, -4.579, 8.864], [6.873, -10.073, 8.864], [2.115, -16.484, 8.864], [-1.586, -13.736, 8.864], [5.816, -19.231, 8.864], [2.644, -11.905, 8.864], [-1.057, -9.158, 8.864], [6.345, -14.652, 8.864], [4.758, -16.789, 7.848], [1.057, -14.042, 7.848], [8.46, -19.536, 7.848], [5.287, -12.21, 7.848], [1.586, -9.463, 7.848], [8.988, -14.958, 7.848], [5.816, -7.631, 7.848], [2.115, -4.884, 7.848], [9.517, -10.379, 7.848], [4.758, -5.189, 7.0], [1.057, -2.442, 7.0], [8.46, -7.937, 7.0], [3.701, -14.347, 7.0], [0.0, -11.6, 7.0], [7.402, -17.094, 7.0], [4.23, -9.768, 7.0], [0.529, -7.021, 7.0], [7.931, -12.515, 7.0]]}, "structure_after_dft": {"cell_A": [[-1.586, -13.736, 0.0], [11.103, -8.242, 0.0], [0.0, 0.0, 33.234]], "symbols": ["Mo", "S", "S", "Mo", "S", "S", "Mo", "S", "S", "Mo", "S", "S", "Mo", "S", "S", "Mo", "S", "S", "Mo", "S", "S", "Mo", "S", "S", "Mo", "S", "S", "Mo", "S", "S", "Mo", "S", "S", "Mo", "S", "S", "Mo", "S", "S", "Mo", "S", "S", "Mo", "S", "S", "Mo", "S", "S", "Mo", "S", "S", "Mo", "S", "S", "Mo", "S", "S", "In", "In", "In", "In", "In", "In", "In", "In", "In", "Au", "Au", "Au", "Au", "Au", "Au", "Au", "Au", "Au", "In", "In", "In", "In", "In", "In", "In", "In", "In", "In", "In", "In", "In", "In", "In", "In", "In", "In", "Au", "Au", "Au", "Au", "Au", "Au", "Au", "Au", "Au", "In", "In", "In", "In", "In", "In", "In", "In", "In", "In", "In", "In", "In", "In", "In", "In", "In", "In", "Au", "Au", "Au", "Au", "Au", "Au", "Au", "Au", "Au", "In", "In", "In", "In", "In", "In", "In", "In", "In", "In", "In", "In", "In", "In", "In", "In", "In", "In", "Au", "Au", "Au", "Au", "Au", "Au", "Au", "Au", "Au", "In", "In", "In", "In", "In", "In", "In", "In", "In"], "positions_A": [[1.654, -27.746, 24.576], [1.657, -25.911, 26.131], [1.646, -25.904, 23.026], [0.066, -24.984, 24.584], [0.072, -23.162, 26.149], [0.072, -23.162, 23.018], [-1.503, -22.246, 24.583], [-1.512, -20.41, 26.132], [-1.513, -20.413, 23.002], [6.414, -30.481, 24.577], [6.415, -28.657, 26.14], [6.406, -28.653, 23.013], [4.833, -27.737, 24.584], [4.83, -25.904, 26.137], [4.835, -25.908, 23.008], [3.247, -24.996, 24.572], [3.249, -23.166, 26.131], [3.245, -23.165, 23.001], [1.653, -22.256, 24.583], [1.66, -20.415, 26.13], [1.657, -20.427, 23.025], [0.072, -19.495, 24.573], [0.069, -17.671, 26.139], [0.07, -17.664, 23.009], [-1.511, -16.752, 24.58], [-1.513, -14.916, 26.133], [-1.512, -14.909, 23.015], [7.998, -27.745, 24.577], [8.005, -25.912, 26.133], [8.011, -25.919, 23.016], [6.416, -24.996, 24.579], [6.412, -23.163, 26.133], [6.406, -23.165, 23.012], [4.83, -22.241, 24.574], [4.83, -20.413, 26.137], [4.841, -20.406, 23.012], [3.25, -19.5, 24.575], [3.25, -17.667, 26.129], [3.234, -17.664, 23.002], [1.654, -16.753, 24.584], [1.659, -14.921, 26.138], [1.66, -14.932, 23.013], [0.077, -14.006, 24.575], [0.067, -12.175, 26.132], [0.07, -12.172, 23.002], [-1.518, -11.26, 24.574], [-1.515, -9.424, 26.131], [-1.505, -9.42, 23.028], [8.0, -22.243, 24.58], [8.006, -20.416, 26.139], [8.001, -20.419, 23.01], [6.42, -19.503, 24.583], [6.412, -17.663, 26.128], [6.418, -17.676, 23.002], [4.83, -16.752, 24.562], [4.829, -14.926, 26.128], [4.839, -14.915, 23.004], [6.328, -14.666, 20.308], [2.654, -11.916, 20.253], [-1.071, -9.161, 20.247], [6.87, -10.065, 20.316], [3.179, -7.309, 20.252], [-0.534, -4.584, 20.304], [7.394, -5.476, 20.31], [3.719, -2.751, 20.308], [0.01, -0.005, 20.304], [9.516, -10.378, 19.347], [5.818, -7.634, 19.351], [2.113, -4.875, 19.356], [8.452, -19.542, 19.359], [4.758, -16.79, 19.332], [1.056, -14.042, 19.353], [8.988, -14.955, 19.357], [5.296, -12.212, 19.354], [1.587, -9.462, 19.386], [7.931, -12.515, 18.469], [4.23, -9.768, 18.469], [0.529, -7.021, 18.469], [8.46, -7.937, 18.469], [4.758, -5.189, 18.469], [1.057, -2.442, 18.469], [7.402, -17.094, 18.469], [3.701, -14.347, 18.469], [0.0, -11.6, 18.469], [4.758, -16.789, 16.539], [1.057, -14.042, 16.539], [8.46, -19.536, 16.539], [5.287, -12.21, 16.539], [1.586, -9.463, 16.539], [8.988, -14.958, 16.539], [5.816, -7.631, 16.539], [2.115, -4.884, 16.539], [9.517, -10.379, 16.539], [7.931, -12.515, 15.606], [4.23, -9.768, 15.606], [0.529, -7.021, 15.606], [8.46, -7.937, 15.606], [4.758, -5.189, 15.606], [1.057, -2.442, 15.606], [7.402, -17.094, 15.606], [3.701, -14.347, 15.606], [0.0, -11.6, 15.606], [6.345, -14.652, 14.657], [2.644, -11.905, 14.657], [-1.057, -9.158, 14.657], [6.873, -10.073, 14.657], [3.172, -7.326, 14.657], [-0.529, -4.579, 14.657], [7.402, -5.495, 14.657], [3.701, -2.747, 14.657], [0.0, 0.0, 14.657], [4.758, -5.189, 12.762], [1.057, -2.442, 12.762], [8.46, -7.937, 12.762], [3.701, -14.347, 12.762], [0.0, -11.6, 12.762], [7.402, -17.094, 12.762], [4.23, -9.768, 12.762], [0.529, -7.021, 12.762], [7.931, -12.515, 12.762], [6.345, -14.652, 11.83], [2.644, -11.905, 11.83], [-1.057, -9.158, 11.83], [6.873, -10.073, 11.83], [3.172, -7.326, 11.83], [-0.529, -4.579, 11.83], [7.402, -5.495, 11.83], [3.701, -2.747, 11.83], [0.0, 0.0, 11.83], [4.758, -16.789, 10.84], [1.057, -14.042, 10.84], [8.46, -19.536, 10.84], [5.287, -12.21, 10.84], [1.586, -9.463, 10.84], [8.988, -14.958, 10.84], [5.816, -7.631, 10.84], [2.115, -4.884, 10.84], [9.517, -10.379, 10.84], [3.172, -7.326, 8.969], [-0.529, -4.579, 8.969], [6.873, -10.073, 8.969], [2.115, -16.484, 8.969], [-1.586, -13.736, 8.969], [5.816, -19.231, 8.969], [2.644, -11.905, 8.969], [-1.057, -9.158, 8.969], [6.345, -14.652, 8.969], [4.758, -16.789, 8.018], [1.057, -14.042, 8.018], [8.46, -19.536, 8.018], [5.287, -12.21, 8.018], [1.586, -9.463, 8.018], [8.988, -14.958, 8.018], [5.816, -7.631, 8.018], [2.115, -4.884, 8.018], [9.517, -10.379, 8.018], [4.758, -5.189, 7.056], [1.057, -2.442, 7.056], [8.46, -7.937, 7.056], [3.701, -14.347, 7.056], [0.0, -11.6, 7.056], [7.402, -17.094, 7.056], [4.23, -9.768, 7.056], [0.529, -7.021, 7.056], [7.931, -12.515, 7.056]]}}], "run_times": ["starting structure from the learned potential PET-MAD, 2 runs (138 to 165 atoms): 49 to 50 s each on 16 vCPUs (Intel Xeon).", "r²SCAN+rVV10 relaxation in our DFT code, 2 runs (138 to 165 atoms): 1,744 to 1,759 s each on 60 vCPUs (Intel Xeon).", "r²SCAN+rVV10 single point in our DFT code, 2 runs (138 to 165 atoms): 357 to 515 s each on 60 vCPUs (Intel Xeon).", "r²SCAN+rVV10 single points on the whole and its two parts in our DFT code, 2 runs (138 to 165 atoms): 481 to 1,059 s each on 60 vCPUs (AMD EPYC, Intel Xeon)."]}